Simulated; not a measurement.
{"formula": "TiFeRh4Zn2", "space_group": "P4/mmm", "property": "orbital make-up of the electronic states", "method": {"name": "r²SCAN, with Löwdin's projections of the states", "program": "our DFT code", "known_error": "In our tests on 61 crystals, our DFT code and VASP agreed within 0.05 eV on a centre and 1 point on a share nine times in ten, but another choice of orbitals often changes a share by 10 to 60% of itself, and typically moves a centre by 0.1 eV, or by 0.3 for an early metal's d and 0.7 for a metal's p."}, "notes": ["Our DFT code projects the states on free atoms' orbitals, made orthogonal by Löwdin's method, and our own script averages over energy, so counts and shares are approximate.", "A shell's centre is the mean energy of the middle 80% of its filled states, over all its element's atoms, and its marks are the means around their 10% and 90% points. Its count includes its share of the bonds, so a formally empty shell has one too.", "In our tests against measurement (in arXiv:1505.05245 and arXiv:2007.11150), r²SCAN put the d states of Zn and Cd 1.6 to 3.2 eV too high.", "Energies are from the Fermi level, and states are counted down to −12 eV, or −17 for Ti 3d and Zn 3d. A shell may have gaps between its marks, so its centre is a mean and needn't be a level. Weight in a distant band can pull a mark far out, and the centre too.", "Densities of states are of both spins, and are converged to about 5%, except beside narrow peaks and in dips. Those at the Fermi level are averaged over about 0.1 eV, so beside a steep edge they take in its tail.", "The rest of the states lies in shells that aren't named, such as most elements' outer s, or in no orbital, as between the atoms. Most metals' empty p shells aren't projected on, so their neighbours' counts and shares take in part of that weight.", "The remaining notes are on the crystal's structure and ground state.", "r²SCAN can give a metal moments that are too large, or that the real one lacks, and can choose the wrong order."], "values": {"filled_shells": {"Ti 3d": {"electrons_per_atom": 2.8, "centre_eV": -2.61, "lower_mark_eV": -5.0, "upper_mark_eV": -0.6}, "Fe 3d": {"electrons_per_atom": 6.4, "centre_eV": -3.66, "lower_mark_eV": -5.2, "upper_mark_eV": -1.2}, "Rh 4d": {"electrons_per_atom": 8.5, "centre_eV": -2.6, "lower_mark_eV": -4.9, "upper_mark_eV": -1.0}, "Zn 3d": {"electrons_per_atom": 10.0, "centre_eV": -6.94, "lower_mark_eV": -7.1, "upper_mark_eV": -6.0}}, "states_at_the_fermi_level_per_eV_per_atom": 0.18, "mean_states_per_eV_per_atom_in_ranges_from_the_fermi_level": {"−1.5 to 0 eV": 0.87, "−0.3 to 0 eV": 0.29, "0 to 0.3 eV": 0.14, "0 to 1.5 eV": 0.55}, "shares_at_the_fermi_level_percent": {"Rh 4d": 42, "Ti 3d": 18, "Fe 3d": 10, "Zn 3d": 1, "the rest": 29}, "states_at_the_fermi_level_per_eV_per_atom_of_its_element": {"Ti 3d": 0.25, "Fe 3d": 0.14, "Rh 4d": 0.15, "Zn 3d": 0.007}}, "structure": {"cell": {"a": 4.243, "c": 6.012}, "sites": [["Ti", "1a", 0, 0, 0], ["Fe", "1d", 0.5, 0.5, 0.5], ["Rh", "4i", 0, 0.5, 0.253], ["Zn", "1b", 0, 0, 0.5], ["Zn", "1c", 0.5, 0.5, 0]], "relaxed_in": "r²SCAN", "starting_structure": "a calculated one from the Open Quantum Materials Database"}, "ground_state": {"method": "r²SCAN", "program": "our DFT code", "energy_above_hull_meV_per_atom": 0, "magnetic_order": "ferromagnetic"}, "notes_on_the_results": {"notes": ["Within 1.5 eV of the Fermi level the density of states, per eV and atom and averaged over about 0.1 eV, is highest (1.37) at the lower end of that range. Within 1.5 eV of the Fermi level it is lowest (0.11) at +0.40 eV."]}, "run_times": {"this_property": ["Our DFT code, r²SCAN single point with density of states (8 atoms, 486 k-points, 2,816-point k-mesh for the density of states, spin-polarised): 37 s on 16 vCPUs (AMD EPYC)."]}}